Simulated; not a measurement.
{"formula": "Ca2Nb2O7", "space_group": "Cmc2_1", "property": "dielectric response", "method": {"name": "r²SCAN perturbation theory, at 0 K", "program": "dft", "known_error": "In our tests against measurements, in r²SCAN, electronic permittivities under 5, in transition metals' compounds, were typically 10% off (4 crystals), and static ones from 20 to 40 were 16% off (20, mostly measured at room temperature)."}, "notes": ["The indices and the reflectance, at normal incidence, hold well below the gap and above the vibrations, and the polarisability is by Clausius and Mossotti's relation. A single permittivity is a mean over directions, and the single index and the reflectance follow from the mean electronic permittivity. The principal indices are listed lowest first, and the birefringence is their spread.", "Tensors have x along a and y in the plane of a and b, and a Born tensor is that of the atom at its site's listed position, with a row for each direction of the field. An element's sites are numbered in the structure's order.", "The listed frequencies are harmonic, at Γ and transverse, with each degenerate set given once. Stability away from Γ wasn't calculated.", "The static permittivity is for a cell that keeps its shape, so it leaves out any part from a piezoelectric strain.", "The remaining notes are on the crystal's structure and ground state.", "In a wide-gap oxide of Ti, V, Nb, Ta, Mo or W, the gap in r²SCAN is typically 0 to 15% below the measured edge of absorption, by our tests."], "values": {"static_permittivity": 35.6, "electronic_permittivity": 4.38, "ionic_permittivity": 31.3, "refractive_index": 2.09, "principal_refractive_indices": [2.046, 2.086, 2.148], "birefringence": 0.103, "reflectance_below_the_gap": 0.125, "electronic_polarisability_Å3_per_formula_unit": 18.1, "static_permittivity_tensor": [[37.6, 0, 0], [0, 39.0, 0], [0, 0, 30.3]], "electronic_permittivity_tensor": [[4.61, 0, 0], [0, 4.18, 0], [0, 0, 4.35]], "born_charges_e": [{"site": "Ca1", "mean": 2.44, "tensor": [[2.59, 0, 0], [0, 2.2, -0.11], [0, -0.39, 2.53]]}, {"site": "Ca2", "mean": 2.69, "tensor": [[2.48, 0, 0], [0, 2.9, 0.33], [0, 0.01, 2.71]]}, {"site": "Nb1", "mean": 6.56, "tensor": [[7.62, 0, 0], [0, 6.26, 0.19], [0, -0.69, 5.81]]}, {"site": "Nb2", "mean": 6.52, "tensor": [[7.11, 0, 0], [0, 5.58, -0.83], [0, 0.22, 6.88]]}, {"site": "O1", "mean": -2.85, "tensor": [[-5.52, 0, 0], [0, -1.35, -0.05], [0, 0.11, -1.68]]}, {"site": "O2", "mean": -2.92, "tensor": [[-5.92, 0, 0], [0, -1.56, 0.07], [0, -0.11, -1.27]]}, {"site": "O3", "mean": -2.48, "tensor": [[-1.79, 0, 0], [0, -3.11, 0.84], [0, 1.05, -2.54]]}, {"site": "O4", "mean": -2.18, "tensor": [[-1.44, 0, 0], [0, -2.21, -0.99], [0, -1.11, -2.9]]}, {"site": "O5", "mean": -2.29, "tensor": [[-1.2, 0, 0], [0, -2.92, -1.5], [0, -1.64, -2.75]]}, {"site": "O6", "mean": -2.85, "tensor": [[-2.0, 0, 0], [0, -3.02, 1.49], [0, 1.41, -3.52]]}, {"site": "O7", "mean": -2.65, "tensor": [[-1.93, 0, 0], [0, -2.76, 1.42], [0, 1.46, -3.27]]}], "infrared_active_frequencies_cm-1": [56, 79, 84, 92, 104, 123, 132, 139, 143, 154, 162, 176, 177, 186, 188, 193, 211, 214, 224, 235, 238, 257, 257, 278, 294, 302, 306, 311, 315, 332, 345, 361, 373, 383, 385, 412, 425, 440, 456, 477, 550, 554, 589, 614, 633, 651, 690, 705, 805, 833, 874, 887], "permittivity_that_each_adds": [5.01, 1.68, 1.15, 2.37, 0.92, 0.21, 0.87, 0.65, 0.07, 1.57, 0.11, 0.3, 0.12, 1.43, 0.53, 1.41, 0.08, 0.1, 5.05, 2.12, 0.01, 0.02, 0.01, 0.35, 0.46, 0.35, 0.14, 0.01, 0.33, 0.09, 0.36, 0.75, 0.06, 0.0, 0.2, 0.05, 0.06, 0.09, 0.09, 0.0, 0.33, 0.34, 0.67, 0.45, 0.0, 0.04, 0.08, 0.1, 0.03, 0.02, 0.01, 0.01], "other_optical_frequencies_cm-1": [77, 112, 150, 169, 226, 256, 292, 321, 369, 553, 589], "highest_polar_longitudinal_frequency_cm-1": 900}, "measured": ["Measured on Ca2Nb2O7 (P21): refractive index 1.97 (single crystal, least principal value).", "Measured on Ca2Nb2O7 (phase not stated): refractive index 2.17 (single crystal, greatest principal value).", "Measured on Ca2Nb2O7 (P21): static permittivity 45 (298 K, approximate, at 50 MHz).", "Measured on Ca2Nb2O7 (phase not stated): static permittivity 46."], "structure": {"cell": {"a": 3.879, "b": 26.363, "c": 5.594}, "sites": [["Ca", "4a", 0, 0.0505, 0], ["Ca", "4a", 0, 0.2127, 0.4448], ["Nb", "4a", 0, 0.3388, 0.4875], ["Nb", "4a", 0, 0.4415, 0.0109], ["O", "4a", 0, 0.0452, 0.5534], ["O", "4a", 0, 0.1485, 0.0271], ["O", "4a", 0, 0.2829, 0.6988], ["O", "4a", 0, 0.3007, 0.2139], ["O", "4a", 0, 0.3839, 0.8358], ["O", "4a", 0, 0.4111, 0.339], ["O", "4a", 0, 0.4858, 0.735]], "relaxed_in": "r²SCAN", "starting_structure": "a guess, made by putting other elements into another crystal's structure, and relaxing or resizing it with learned potentials"}, "ground_state": {"method": "r²SCAN", "program": "dft", "energy_above_hull_meV_per_atom": 22, "magnetic_order": "none"}, "notes_on_the_results": {"notes": ["Of the 31.3 that the ions add to the mean permittivity, 5.05 comes from the vibration at 224 cm⁻¹ (kinetic energy 69% O and 27% Nb) and 5.01 from that at 56 cm⁻¹ (49% Nb, 32% O and 19% Ca). The polar vibrations' mean frequency, weighted by what each adds and taken over inverse squares, is 105 cm⁻¹.", "The lowest optical vibration's kinetic energy is 49% Nb, 32% O and 19% Ca, and the highest one's 89% O and 11% Nb.", "The remaining notes are on the crystal's structure and ground state.", "The crystal lies 22 meV per atom above another structure of this formula, in space group Pna2_1."]}, "run_times": {"this_property": ["r²SCAN DFPT Γ-point phonons, permittivity and Born charges with their ground state (22 atoms, 40 k-points, further k-points of its own for the field's response): 76 s on 16 vCPUs (AMD EPYC).", "r²SCAN DFPT Γ-point phonons with their ground state (22 atoms, 160 k-points): 2.4 min on 16 vCPUs (AMD EPYC).", "Together these used 59 vCPU-minutes."]}}